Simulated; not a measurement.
{"formula": "CsHSO4", "space_group": "P2_1/c", "property": "large polarons", "method": {"name": "r²SCAN, by Fröhlich's model and Feynman's solution of it, from the band masses, the Born charges and the vibrations at Γ", "program": "dft", "known_error": "In our tests on six simple semiconductors and halides, the electrons' coupling lay within 20% of the value that follows from measurements in five (listed by Devreese, arXiv:cond-mat/0004497) and was half of it in CuCl (whose measured phonon we took from memory), and holes, edges of d or f bands and compounds of Pb, Bi or Po weren't tested."}, "notes": ["Masses are in electron masses, at the polar phonons' energy from each band edge, and α is the Fröhlich coupling. The model leaves out short-range forces, which can trap a carrier whatever its α.", "Here k is in the reciprocal vectors of the cell that is given.", "The remaining notes are on the crystal's structure and ground state.", "The gap in r²SCAN is typically 20 to 30% too narrow, by our tests."], "structure": {"cell": {"a": 8.195, "b": 5.792, "c": 11.084, "beta": 119.07}, "sites": [["Cs", "4e", 0.2143, 0.2417, 0.3464], ["H", "4e", 0.5335, 0.0096, 0.7832], ["S", "4e", 0.2555, 0.7336, 0.1019], ["O", "4e", 0.1083, 0.7376, 0.96], ["O", "4e", 0.1965, 0.7463, 0.206], ["O", "4e", 0.3717, 0.5388, 0.6167], ["O", "4e", 0.3869, 0.5397, 0.1292]], "relaxed_in": "r²SCAN", "starting_structure": "a measured one from the Crystallography Open Database"}, "values": {"electron_frohlich_coupling": 4.69, "electron_polaron_binding_meV": 154, "electron_polaron_mass_m_e": 1.7, "hole_frohlich_coupling": 29.0, "hole_polaron_binding_meV": null, "hole_polaron_mass_m_e": null, "mean_longitudinal_polar_phonon_meV": 31}, "ground_state": {"method": "r²SCAN", "program": "dft", "energy_above_hull_meV_per_atom": 0, "magnetic_order": "none"}, "notes_on_the_results": {"notes": ["ε∞ is 2.27 and ε₀ is 6.00, and 1/ε∞ − 1/ε₀, as a mean over directions, is 0.273. The longitudinal polar modes that screen most lie between 10 and 156 meV. One mean stands for them only roughly.", "Electrons, at Γ: the conductivity mass is 0.50, and α uses ⟨√m⟩² = 0.49. Summed over the polar modes, α is 4.69, and with a mean phonon of 31 meV the length √(ħ/2mω) is 15.9 Å. The polaron is bound by 154 meV, and its mass is 1.7.", "Holes, at a point near k = (0.14, 0.02, 0.03): the conductivity mass is 21, and α uses ⟨√m⟩² = 19. Summed over the polar modes, α is 29.03, and with a mean phonon of 32 meV the length √(ħ/2mω) is 2.5 Å. The polaron is bound by 2920 meV, and its mass is 410000. With the band's anisotropy, the coupling adds to the polaron's mass, to first order, as α = 37.54 would in a round band. By direction and band, the masses run from about 7.2 to 91 or more, so one mass stands for them only roughly. The polaron's binding and mass count as no value, since so strongly coupled a carrier may well trap itself and hop, which a large polaron's model doesn't describe.", "Each band within 0.12 eV of an edge is calculated out to 0.4 Å⁻¹ from it, and interpolated smoothly between the calculated directions. The conductivity mass is from the carriers' mean squared speed in those bands, by Boltzmann's weights. Their kT is set to two fifths of the phonons' energy, so that a parabolic band's current would be carried at that energy.", "For the coupling and the range of masses, a band is taken as a parabola in each direction, which understates α and the polaron's mass where it flattens further out. Where it doesn't reach the phonons' energy, the parabola is fitted where it comes nearest to that, and is rough. In the coupling, a split-off band counts by its Boltzmann factor at 300 K, or is left out if it's over 0.04 eV away and flat in some direction. A polaron's mass is the conductivity mass times the factor that Feynman's whole solution gives for the ellipsoid that best fits its band."]}, "run_times": {"this_property": ["r²SCAN DFPT Γ-point phonons, permittivity and Born charges with their ground state (28 atoms, 24 k-points, further k-points of its own for the field's response): 1.8 min on 16 vCPUs (Intel Xeon).", "r²SCAN single point with band energies, 2 runs (28 atoms, 24 k-points): 46 s (bands at 105 k-points) and 70 s (bands at 393 k-points) on 16 vCPUs (Intel Xeon).", "r²SCAN single point with band energies (28 atoms, 24 k-points, bands at 1 k-point): 19 s on 4 vCPUs (Intel Xeon).", "Together these used 61 vCPU-minutes."]}}